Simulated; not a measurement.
{"formula": "C6H4BaN2O5", "space_group": "P-1", "property": "relaxed structure and formation energy", "method": {"name": "r²SCAN+rVV10", "program": "dft", "known_error": "On molecular and organic crystals with hydrogen in our tests, none with a Hubbard U, it put 14 formation energies 0.1 eV per atom below their measured enthalpies, and made volumes 5% too small, on average. Its competing phases and elements may have used any of our builds. Put on one zero, their energies agreed within 0.13 meV per atom in nine of ten, but about one magnetic run in fifty ended in another state."}, "notes": ["The hull is built from a list of measured and predicted phases of these elements, in the same method. Most of those were relaxed by a learned potential and then loosely by DFT, which in a few left the potential's cell as it was.", "The formation energy leaves out zero-point energy, which matters with so much hydrogen.", "An organic compound can lie far above the hull and still keep, since its bonds change only over high barriers.", "The groups are judged by their atoms' distances, and leave out bonds to metals.", "A label such as C1 counts that element's sites, in the structure's order.", "The formation energy is relative to bcc Ba, graphite, O₂ molecules, N₂ molecules and H₂ molecules.", "Our list of phases has no other structure of this formula, so none was compared.", "The gap in r²SCAN+rVV10 is typically 20 to 30% too narrow, by our tests."], "values": {"formation_energy_eV_per_atom": -0.681, "energy_above_hull_meV_per_atom": 395, "cohesive_energy_eV_per_atom": 5.22, "band_gap_eV": 3.68, "gap_is_direct": true, "least_direct_gap_eV": 3.68, "density_g_per_cm3": 2.62, "volume_Å3_per_atom": 11.32, "magnetic_order": "none", "covalent_groups_of_non_metals_per_formula_unit": {"C6H4NO2": 1, "NO3": 1}, "dimensions_of_bonding": 3, "is_polar": false, "nearest_neighbours_Å": {"C–H": 1.08, "O–N": 1.25, "C–O": 1.26, "C–N": 1.34, "C–C": 1.39, "Ba–O": 2.67}, "neighbours": {"Ba": "9 O at 2.67 to 2.95 Å and 1 N at 2.93 Å [2 more N at 3.29 to 3.36 Å]", "C1 and C6": "1 H at 1.08 Å and 2 C at 1.39 Å (C–C–C 119°)", "C2 and C5": "1 H at 1.09 Å, 1 N at 1.34 Å and 1 C at 1.39 Å (N–C–C 123°)", "C3": "3 C (2 at 1.39 and 1 at 1.50 Å)", "C4": "2 O at 1.26 Å (124° apart) and 1 C at 1.50 Å", "O1 and O5": "1 C at 1.26 Å and 2 Ba at 2.67 to 2.93 Å", "O2 and O3": "1 N at 1.26 Å and 2 Ba at 2.85 to 2.95 Å", "O4": "1 N at 1.25 Å and 1 Ba at 2.91 Å", "N1": "2 C at 1.34 Å (117° apart) and 1 Ba at 2.93 Å", "N2": "3 O (1 at 1.25 and 2 at 1.26 Å)", "H1, H2, H3 and H4": "1 C at 1.08 to 1.09 Å"}, "shortest_distances_of_other_pairs_Å": {"Ba–C": 3.14}, "lowest_mixture_of_other_formulas": [{"formula": "BaCO3", "space_group": "Pnma", "share_of_atoms": 0.278, "formation_energy_eV_per_atom": -2.494, "structure_is_from": "the Materials Project"}, {"formula": "NH4HCO3", "space_group": "Pccn", "share_of_atoms": 0.278, "formation_energy_eV_per_atom": -0.965, "structure_is_from": "the Materials Project"}, {"formula": "C", "share_of_atoms": 0.236}, {"formula": "NH4CH2O2N", "space_group": "Ibam", "share_of_atoms": 0.153, "formation_energy_eV_per_atom": -0.731, "structure_is_from": "the Materials Project"}, {"formula": "N2", "space_group": "P4_2/mnm", "share_of_atoms": 0.056, "formation_energy_eV_per_atom": -0.047, "structure_is_from": "the Materials Project"}], "energy_above_that_mixture_meV_per_atom": 395}, "measured": ["Measured at 295 K: a = 5.642 Å, b = 8.049 Å, c = 9.800 Å, α = 93.53°, β = 106.06° and γ = 96.25° (Schuy and Ruschewitz, Acta Crystallographica E, 2006; COD 2208801). The relaxed volume is 3.7% smaller. In the measured cell, the relaxed fractional coordinates put every atom but H within 0.09 Å of its measured place, and every H within 0.21 Å. A measured place of H is often rough, above all where it was found with X-rays, which hardly see H and put it too near the atom that it is bonded to.", "Measured: volume 11.75 Å³/atom (295 K, diffraction)."], "structure": {"cell": {"a": 5.577, "b": 7.897, "c": 9.776, "alpha": 94.11, "beta": 106.26, "gamma": 97.04}, "sites": [["Ba", "2i", 0.1803, 0.2837, 0.4484], ["C", "2i", 0.0648, 0.2348, 0.9089], ["C", "2i", 0.1131, 0.1956, 0.0491], ["C", "2i", 0.1407, 0.6814, 0.1468], ["C", "2i", 0.1881, 0.616, 0.2911], ["C", "2i", 0.229, 0.6893, 0.9215], ["C", "2i", 0.2947, 0.6479, 0.0614], ["O", "2i", 0.0087, 0.6001, 0.3464], ["O", "2i", 0.2235, 0.0152, 0.6297], ["O", "2i", 0.3722, 0.7736, 0.6352], ["O", "2i", 0.3791, 0.9886, 0.3518], ["O", "2i", 0.3986, 0.5679, 0.3446], ["N", "2i", 0.0261, 0.7639, 0.8651], ["N", "2i", 0.4069, 0.9346, 0.6383], ["H", "2i", 0.1839, 0.2016, 0.8437], ["H", "2i", 0.2718, 0.1303, 0.0962], ["H", "2i", 0.3378, 0.6576, 0.8495], ["H", "2i", 0.4579, 0.5853, 0.1033]], "relaxed_in": "r²SCAN+rVV10", "before_relaxation": {"source": "a measured one from the Crystallography Open Database", "space_group": "P-1", "cell": {"a": 5.642, "b": 8.049, "c": 9.8, "alpha": 93.53, "beta": 106.06, "gamma": 96.25}, "sites": [["Ba", "2i", 0.1869, 0.2832, 0.4491], ["C", "2i", 0.0678, 0.2364, 0.9066], ["C", "2i", 0.1179, 0.1979, 0.0468], ["C", "2i", 0.1356, 0.6824, 0.1489], ["C", "2i", 0.1857, 0.6165, 0.2938], ["C", "2i", 0.2195, 0.6869, 0.9223], ["C", "2i", 0.2858, 0.647, 0.0629], ["O", "2i", 0.009, 0.6001, 0.3497], ["O", "2i", 0.2116, 0.0109, 0.628], ["O", "2i", 0.3668, 0.7758, 0.6359], ["O", "2i", 0.3917, 0.9916, 0.3494], ["O", "2i", 0.3954, 0.5703, 0.3476], ["N", "2i", 0.0163, 0.7604, 0.8658], ["N", "2i", 0.3965, 0.9325, 0.6387], ["H", "2i", 0.1694, 0.208, 0.8509], ["H", "2i", 0.2523, 0.1398, 0.0823], ["H", "2i", 0.3199, 0.6616, 0.865], ["H", "2i", 0.4288, 0.5972, 0.0988]]}}, "notes_on_the_results": {"notes": ["DFT reaches this structure both by itself and after a learned potential has taken the relaxation's first steps. No distortion of lower symmetry was looked for, except any that an order of spins or orbitals brings, so the crystal may be unstable against one.", "Through its 9 O, Ba shares edges with 3 Ba and 2 N, and corners with 2 Ba and 1 N. Through its 3 O, N2 shares edges with 2 Ba, and a corner with 1 Ba. That count leaves out C.", "The relaxed crystal is itself among the listed phases, and the Materials Project or the COD lists a sample in its space group.", "No moments survive from a start with parallel spins.", "The band gap is direct, at the zone-boundary point k = (0.5, −0.5, 0). The valence bands are as high at the zone-boundary point k = (−0.5, 0.5, 0.5), to within 0.01 eV. The conduction bands are as low at a point near k = (−0.47, 0.3, 0.11), to within 0.01 eV. Here k is in the reciprocal axes of the conventional cell."]}, "run_times": {"relaxation_and_ground_state": ["The learned potential PET-MAD, first guess at the structure, which DFT may not use (36 atoms): 26 s on 4 vCPUs (AMD EPYC).", "r²SCAN+rVV10 single point, 3 runs (36 atoms): from 13 s (24 k-points, spin-polarised) to 19 s (108 k-points) on 16 vCPUs (AMD EPYC), summing to 46 s.", "r²SCAN+rVV10 relaxation, 2 runs (36 atoms, 9 steps): 20 s (16 k-points) and 24 s (24 k-points) on 16 vCPUs (AMD EPYC).", "r²SCAN+rVV10 single point with band energies, 3 runs (36 atoms, 24 k-points): from 9 s (bands at 15 k-points) to 24 s (bands at 101 k-points) on 16 vCPUs (AMD EPYC), summing to 48 s.", "Together these used 39 vCPU-minutes."]}}